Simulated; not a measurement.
{"formula": "Ca2Au3Ga4Sb", "space_group": "P-4m2", "property": "Mössbauer parameters", "of": {"nucleus": "121Sb"}, "method": {"name": "r²SCAN", "program": "dft", "known_error": "In our tests its isomer shifts missed 16 measured ones by 0.5 mm/s on average, and its quadrupole couplings missed 83 measured ones of various elements, three of them Sb's, by 10% in the median."}, "notes": ["The parameters are for atoms at rest. Velocities are for the γ ray of 37.13 keV. The coupling is eQVzz, for the ground level's tabulated quadrupole moment Q of −543 mb (Stone, IAEA, INDC(NDS)-0833, 2021).", "The isomer shift is against InSb, from the density at the nucleus by a straight line that is fitted to the measured shifts of 16 sites. In our tests that line put InSb itself at +0.47 mm/s, and not at zero. How well it ranks similar crystals hasn't been tested.", "Spin–orbit coupling is left out, which can move the gradients at and beside Au and Sb. In our tests it moved some heavy elements' by next to nothing, and Bi's in Bi₂Se₃ by over half."], "structure": {"cell": {"a": 4.34, "c": 11.248}, "sites": [["Ca", "2g", 0, 0.5, 0.2631], ["Au", "1a", 0, 0, 0], ["Au", "2g", 0, 0.5, 0.629], ["Ga", "1c", 0.5, 0.5, 0.5], ["Ga", "1d", 0, 0, 0.5], ["Ga", "2g", 0, 0.5, 0.8492], ["Sb", "1b", 0.5, 0.5, 0]], "relaxed_in": "r²SCAN", "starting_structure": "a calculated one from the Alexandria database"}, "values": {"sites": {"Sb": {"isomer_shift_mm_per_s": -1.58, "quadrupole_coupling_mm_per_s": 8.19, "Vzz_1e21_V_per_m2": -18.7, "asymmetry": 0, "Vzz_axis": "along c"}}}, "ground_state": {"method": "r²SCAN", "program": "dft", "energy_above_hull_meV_per_atom": 80, "magnetic_order": "none"}, "notes_on_the_results": {"notes": ["By Löwdin's projections, Sb's valence shell holds 1.54 s and 3.28 p electrons, of which the p orbital along the axis of Vzz holds 1.16 electrons, and the two across it 1.06 each on average. These counts move charge from anions to cations, so they compare only between sites with like neighbours, and to about 0.03 electron. In our tests an imbalance of under 0.2 electron followed the gradient poorly. In a few test crystals an s electron was worth about −19 mm/s of shift, and a p electron +1."]}, "run_times": {"this_property": ["r²SCAN single point with electric field gradients (10 atoms, 1,960 k-points): 31 s on 16 vCPUs (AMD EPYC).", "r²SCAN single point with electric field gradients (10 atoms, 864 k-points): 46 s on 4 vCPUs (AMD EPYC).", "r²SCAN single point (10 atoms, 384 k-points): 36 s on 4 vCPUs (AMD EPYC).", "Together these used 14 vCPU-minutes."]}}